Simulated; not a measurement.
{"formula": "Cu3In2GaSe6", "space_group": "C2", "property": "point defect", "of": {"defect": "Sn on In's site", "site": ["In", "2b", 0, 0.7516, 0.5]}, "method": {"name": "HSE06 supercell at one k-point, with the atoms held where r²SCAN left them after a search in PBEsol, and corrected for its size", "program": "VASP 6.6.1, with our DFT code for the band gap and the permittivities, and pydefect 0.10.1 for the correction"}, "notes": ["Charges from +1 to −1 were calculated, in a supercell of 72 atoms whose images lie 11.5 Å apart. There, at one mean-value k-point, away from Γ, VASP relaxed 13 defect structures with PBEsol, and then, with r²SCAN, the best at each charge that the defect held. A relaxation stops, often at its first step in the second functional, once it is predicted to gain under 4 meV more in the first or 8 meV in the second, and that gain is counted. One that runs out of steps may have up to 50 meV left. The size correction (after Kumagai and Oba) uses a static permittivity of 11.7 to 12.3 by axis, from our DFT code's perturbation theory with r²SCAN. That functional gives this crystal a direct gap of only 0.20 eV, so the permittivity is a rough one, from a coarse k-mesh that avoids the points of high symmetry. Of three sites it is on the one that is lowest at a charge of +1, by 0.02 and 0.04 eV in PBEsol. Its other charges were started only there, and on another site its levels may differ.", "A shallow level's depth isn't the hybrid's own, since the model takes its mass and permittivity from the study in r²SCAN.", "The remaining notes are on the crystal's structure and ground state.", "r²SCAN puts Cu's and Ag's filled d levels too high, so such a compound's gap is typically 0.6 to 1.1 eV too narrow, and can close."], "caution": "Some of these results are doubtful; see the notes after them.", "values": {"host_band_gap_eV": 0.95, "stable_charges": [1, 0], "transition_levels": [{"charges": "+1/0", "above_valence_band_eV": 0.95, "below_conduction_band_eV": 0.0, "kind": "shallow donor"}]}, "structure": {"cell": {"a": 8.107, "b": 11.491, "c": 12.828, "beta": 108.41}, "sites": [["Cu", "2a", 0, 0, 0], ["Cu", "2b", 0, 0.2508, 0.5], ["Cu", "4c", 0.1661, 0.502, 0.3288], ["Cu", "4c", 0.1717, 0.7517, 0.8412], ["In", "2a", 0, 0.501, 0], ["In", "2b", 0, 0.7516, 0.5], ["In", "4c", 0.1656, 1.0014, 0.3295], ["Ga", "4c", 0.1659, 0.2509, 0.8318], ["Se", "4c", 0.0745, 0.6287, 0.6802], ["Se", "4c", 0.0765, 0.8686, 0.1552], ["Se", "4c", 0.089, 0.3692, 0.1752], ["Se", "4c", 0.0968, 0.1321, 0.6652], ["Se", "4c", 0.2306, 0.3798, 0.4897], ["Se", "4c", 0.2326, 0.1303, -0.0034]], "relaxed_in": "r²SCAN", "starting_structure": "a calculated one from the Materials Project"}, "ground_state": {"method": "r²SCAN", "program": "our DFT code", "energy_above_hull_meV_per_atom": 4, "magnetic_order": "none"}, "notes_on_the_results": {"notes": ["VASP then ran HSE06 on three of the defect's structures and on the perfect cell, with the atoms held. Those are the states that were stable in r²SCAN or might become so, and the hybrid hasn't tested any other charge. The valence-band top is the perfect cell's highest level, moved by r²SCAN's step from its k-point to the true top, and the gap of 1.0 eV is HSE06's by our DFT code.", "As the Fermi level rises through the gap, the defect's charge goes from +1 to 0. (+1/0) is shallow: no deeper state of its electron was found, and a hydrogen-like model with a calculated band mass of 0.079 free-electron masses binds it by under 0.01 eV. No negative state was found to be stable in the gap (though the crossing (+1/−1) lies only 0.18 eV inside the conduction band).", "Counting from the valence-band top, the study from r²SCAN's energies, in the same gap, has (+1/0) shallow, under 0.01 eV from the conduction-band bottom by a hydrogen-like model.", "At a charge of +1, it has 4 Se at 2.60 Å, where In had 4 Se at 2.61 Å.", "With so narrow a gap in r²SCAN the bands are far from parabolic, so the band mass is rough, and so is a shallow level's depth. Only the nearest neighbours are listed, so longer bonds may be left out."], "on_the_method": {"known_error": "Twenty donors' levels were 0.13 eV from measured ones on average, but the eight deeper than 0.1 eV were 0.3 off and the worst 1.2."}}, "run_times": {"this_property": ["Our DFT code, r²SCAN single point (24 atoms, 18 k-points): 31 s on 4 vCPUs (AMD EPYC).", "Our DFT code, HSE06 single point, 2 runs (24 atoms, 30 k-points): 5.0 to 5.2 min each on 32 vCPUs (AMD EPYC).", "Our DFT code, HSE06 single point with band energies (24 atoms, 30 k-points, bands at 5 k-points): 8.4 min on 32 vCPUs (AMD EPYC).", "Our DFT code, r²SCAN single point with band energies (24 atoms, 45 k-points, bands at 4 k-points): 22 s on 16 vCPUs (AMD EPYC).", "Our DFT code, r²SCAN DFPT permittivity and Born charges with their ground state (24 atoms, 18 k-points): 20 min on 16 vCPUs (AMD EPYC).", "Our DFT code, r²SCAN DFPT Γ-point phonons with their ground state (24 atoms, 18 k-points): 3.8 min on 16 vCPUs (AMD EPYC).", "pydefect, finite-size charge corrections, 20 runs: 2 to 4 s each on 4 vCPUs (AMD EPYC), summing to 57 s.", "Its runs, timed or not, include those on the perfect crystal, and the semilocal search for the defect's structures."]}}